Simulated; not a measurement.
{"guest": "O", "face": "Ru(10-11)", "about": "O in place of Ru, from the face inwards. That bears on whether it gathers at the face of a growing film of Ru, or is buried in it. The face was cut from the crystal with a = 2.71, c = 4.28 Å.", "method": "Plane-wave PAW DFT in VASP 6.6.1, with its usual datasets at 450 eV. rev-vdW-DF2 made the structures, from the proposals of the learned potential PET-MAD. RPBE, BEEF-vdW and r²SCAN+rVV10 are single points on those, with all lengths scaled to each one's own lattice. The face is an ideal one, in a small cell with no other defect, and energies are electronic unless they say otherwise. The slab is Ru60, 10.5 Å thick with its lowest 20 atoms held, in a cell of 0.66 nm² by 24.1 Å. Its k-mesh is 3×3 for structures and 4×4 shifted for energies, which are extrapolated from a Gaussian smearing of 0.2 eV, and have a dipole correction. The slab's runs have no spin, and each state was tested for a magnet from one start in rev-vdW-DF2. Against rev-vdW-DF2's, lengths are +0.9% in RPBE, +0.8% in BEEF-vdW, -0.3% in r²SCAN+rVV10. The guest is counted from H2O less H2, in the gas, and the atom that it replaces from solid Ru.", "search": "One Ru atom was replaced in each of 4 of its planes. At each site, PET-MAD relaxed 32 starts up to 1.5 Å off the site, and DFT the lowest one or two that stayed within 2.4 Å of it and left the other atoms on theirs. Any structure in which whole planes of the film had slid was set aside, even if lower, since these values are for the unfaulted film. The guest may be lower between the atoms, on top of the face, or where a neighbour has filled the site, none of which is sought here, and nor is any barrier.", "known_errors": ["Our check against measurements, mostly quoted ones, had only lone atoms in pure metals, with no halogen and only two on a lattice site. It added the interstitials' zero-point energies. For the deepest H's energy against the enthalpy of solution in the bulk, in 14 cases (H), rev-vdW-DF2 was off by a mean 0.11 eV (24% of their mean size), and by 21% in the changes between them, which met our mark. The first figure is 42% in RPBE, 52% in BEEF-vdW and 23% in r²SCAN+rVV10. For the face's state against the deepest, beside the enthalpy of segregation, in 15 cases (C, S, Si and H), rev-vdW-DF2 was off by a mean 0.29 eV (23% of their mean size), and by 56% in the changes between them, which missed our mark. The first figure is 25% in RPBE, 25% in BEEF-vdW and 30% in r²SCAN+rVV10. Those on a lattice site were off by 0.70 eV (50%) and 0.75 eV (79%), against measurements that we had marked beforehand as weak.", "In random samples, the differences between a case's states and tops moved by a mean 0.01 eV (1% of their mean size) and at most 0.10 eV, in 174 cases, with two more k-points each way in rev-vdW-DF2. Lone atoms' formation energies then moved by a mean 0.01 eV (1% of their mean size) and at most 0.14 eV, in 171 cases. The Bader charges' grid wasn't tested.", "Our DFT code, a second code with its own datasets, differed on the energies between states and tops by a mean 0.02 eV (1% of their mean size) and at most 0.14 eV, in 122 cases, and in r²SCAN+rVV10 by a mean 0.02 eV (1% of their mean size) and at most 0.15 eV, in 122 cases. It didn't repeat the formation energies.", "On lattice sites, a larger slab moved those differences in rev-vdW-DF2 by a mean 0.11 eV (13% of their mean size) and at most 0.53 eV, in 18 cases, and the formation energies by a mean 0.09 eV (5% of their mean size) and at most 0.59 eV, in 20 cases.", "Between the atoms, a larger slab moved those differences in rev-vdW-DF2 by a mean 0.08 eV (4% of their mean size) and at most 0.37 eV, in 9 cases, and the formation energies by a mean 0.05 eV (4% of their mean size) and at most 0.20 eV, in 9 cases.", "With three times the starts, on the same potential, 1 of 119 states and 1 of 15 tops were new or over 0.05 eV lower."], "sites": [{"site_under_the_outermost_atoms_Å": 0.0, "the_guest_lies": "beside or over the vacancy, rather than in it", "formation_energy_eV": {"rev-vdW-DF2": 0.49, "RPBE": 0.82, "BEEF-vdW": 0.6, "r²SCAN+rVV10": 0.5, "range": "0.33 eV, 55% of their mean size", "signs": "agree"}, "energy_over_that_at_4.4_Å_eV": {"rev-vdW-DF2": -3.29, "RPBE": -3.25, "BEEF-vdW": -3.26, "r²SCAN+rVV10": -3.37, "range": "0.12 eV, 4% of their mean size", "signs": "agree"}, "in_rev-vdW-DF2": {"move_off_the_site_Å": 2.23, "height_over_the_clean_face's_outermost_atoms_Å": 0.81, "nearest_neighbours_Å": {"Ru": [2.01, 2.05, 2.08]}, "bader_charge_e": -0.85, "largest_move_of_a_film_atom_Å": 0.11, "it_and_its_neighbours_Å": "O 0.00 0.00 0.81; Ru -0.32 1.68 -0.26; Ru -1.83 -0.46 0.01; Ru 1.81 0.07 -0.21"}}, {"site_under_the_outermost_atoms_Å": 0.3, "the_guest_lies": "beside or over the vacancy, rather than in it", "formation_energy_eV": {"rev-vdW-DF2": 0.76, "RPBE": 1.06, "BEEF-vdW": 0.84, "r²SCAN+rVV10": 0.76, "range": "0.30 eV, 35% of their mean size", "signs": "agree"}, "energy_over_that_at_4.4_Å_eV": {"rev-vdW-DF2": -3.02, "RPBE": -3.02, "BEEF-vdW": -3.02, "r²SCAN+rVV10": -3.11, "range": "0.09 eV, 3% of their mean size", "signs": "agree"}, "in_rev-vdW-DF2": {"move_off_the_site_Å": 2.28, "height_over_the_clean_face's_outermost_atoms_Å": 0.82, "nearest_neighbours_Å": {"Ru": [2.0, 2.04, 2.1]}, "bader_charge_e": -0.87, "largest_move_of_a_film_atom_Å": 0.13, "it_and_its_neighbours_Å": "O 0.00 0.00 0.82; Ru 0.32 -1.79 0.00; Ru -1.87 -0.08 0.00; Ru 1.77 0.42 -0.24"}}, {"site_under_the_outermost_atoms_Å": 2.3, "the_guest_lies": "beside or over the vacancy, rather than in it", "formation_energy_eV": {"rev-vdW-DF2": 3.82, "RPBE": 4.11, "BEEF-vdW": 3.9, "r²SCAN+rVV10": 3.87, "range": "0.29 eV, 7% of their mean size", "signs": "agree"}, "energy_over_that_at_4.4_Å_eV": {"rev-vdW-DF2": 0.03, "RPBE": 0.04, "BEEF-vdW": 0.04, "r²SCAN+rVV10": 0.0, "range": "0.04 eV, of values near zero", "signs": "too near zero to tell"}, "in_rev-vdW-DF2": {"move_off_the_site_Å": 1.07, "height_over_the_clean_face's_outermost_atoms_Å": -1.23, "nearest_neighbours_Å": {"Ru": [1.93, 1.95, 1.95]}, "bader_charge_e": -0.8, "largest_move_of_a_film_atom_Å": 0.13, "it_and_its_neighbours_Å": "O 0.00 0.00 -1.23; Ru 0.85 1.18 0.05; Ru 0.61 -1.59 -0.27; Ru -1.70 0.07 -0.27"}}, {"site_under_the_outermost_atoms_Å": 4.4, "the_guest_lies": "beside or over the vacancy, rather than in it", "formation_energy_eV": {"rev-vdW-DF2": 3.78, "RPBE": 4.07, "BEEF-vdW": 3.86, "r²SCAN+rVV10": 3.87, "range": "0.29 eV, 7% of their mean size", "signs": "agree"}, "in_rev-vdW-DF2": {"move_off_the_site_Å": 0.99, "height_over_the_clean_face's_outermost_atoms_Å": -3.88, "nearest_neighbours_Å": {"Ru": [1.98, 1.98, 1.99]}, "bader_charge_e": -0.83, "largest_move_of_a_film_atom_Å": 0.07, "it_and_its_neighbours_Å": "O 0.00 0.00 -3.88; Ru -0.31 1.95 -4.05; Ru 1.95 0.32 -4.05; Ru 0.12 0.17 -1.90"}}], "doubts": ["Some of these results are doubtful; see the notes after them."], "notes_on_the_results": {"doubts": ["The state at 0.3 Å isn't the lowest that was found. A structure with the guest over 2.4 Å from the site lies 0.07 eV lower, in rev-vdW-DF2 on the structures' mesh, and such structures weren't sought for themselves.", "The state at 2.3 Å isn't the lowest that was found. A structure with the guest over 2.4 Å from the site lies 1.59 eV lower, in rev-vdW-DF2 on the structures' mesh, and such structures weren't sought for themselves."]}, "run_times": ["rev-vdW-DF2 single points on a crystal at several volumes in VASP (2 atoms): 370 s on 16 vCPUs (AMD EPYC).", "RPBE single points on a crystal at several volumes in VASP (2 atoms): 45 s on 16 vCPUs (AMD EPYC).", "BEEF-vdW single points on a crystal at several volumes in VASP (2 atoms): 384 s on 16 vCPUs (AMD EPYC).", "r²SCAN+rVV10 single points on a crystal at several volumes in VASP (2 atoms): 132 s on 16 vCPUs (AMD EPYC).", "a search with the learned potential PET-MAD, 5 runs (60 atoms): 32 to 82 s each on 16 vCPUs (AMD EPYC, Intel Xeon).", "rev-vdW-DF2 relaxation of a slab in VASP, with the learned potential PET-MAD choosing the steps, 11 runs (60 atoms): 1,067 to 2,287 s each on 16 vCPUs (AMD EPYC, Intel Xeon).", "rev-vdW-DF2 single point on a slab in VASP, with Bader's charges by critic2, 7 runs (60 atoms): 959 to 1,594 s each on 16 vCPUs (AMD EPYC, Intel Xeon).", "RPBE, BEEF-vdW and r²SCAN+rVV10 single points on a slab in VASP, 5 runs (60 atoms): 4,503 to 5,521 s each on 16 vCPUs (AMD EPYC, Intel Xeon).", "rev-vdW-DF2 test for spin in VASP, 5 runs (60 atoms): 2,069 to 4,086 s each on 16 vCPUs (AMD EPYC, Intel Xeon).", "rev-vdW-DF2 relaxation of a molecule, and its single points in four functionals, in VASP, 2 runs (2 to 3 atoms): 132 to 209 s each on 16 vCPUs (AMD EPYC)."]}